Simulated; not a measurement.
{"material": "amorphous Sb₃₂Te₆₈", "family": "selector and phase-change alloys", "design": {"base": "Te", "second": "Sb", "second_percent": 32, "third": null, "third_percent": 0, "fourth": null, "fourth_percent": 0}, "nominal_atomic_percent": {"Sb": 32.0, "Te": 68.0}, "method": "One cell of this glass, which learned potentials quenched from the melt and DFT then relaxed. One cell's values scatter about the glass's. The melts were cooled under a load, which was chosen to bring six trial glasses near their measured densities. So fast a quench leaves more disorder than a real glass has, and the composition may really crystallise or unmix. The cells were relaxed in r²SCAN+rVV10 at one k-point, without spin, first by VASP and then more tightly by our DFT code, which moved this cell's atoms by up to 0.18 Å. The density, the neighbours, the spectrum and HSE06's levels are our DFT code's, of the cells as it left them. The moduli, the formation energy and any dielectric constant are VASP's, of the cells as VASP had left them. A cell counts as relaxed if no force is over 0.15 eV/Å. A learned potential proposes how the ions follow a strain or a field, and directions in which it slides are pinned. That can leave one cell's modulus a fifth too high. The moduli are Voigt's averages, an upper bound. Neighbours are counted within 0.4 Å of the sum of their covalent radii but not across four-membered rings, and their means are over the atoms. The mean bond length averages each kind of bond's median. The formation energy is from the elements' crystals and molecules, whose runs had their own cutoff and k-meshes, with no correction. The electrons' responses are plain r²SCAN's. The spectrum is our DFT code's, of independent electrons on a 2×2×2 mesh, with the empty bands raised by HSE06's shift. Tauc's line is fitted where α is 100,000 to 400,000 per cm. The index is at 1550 nm, from that spectrum alone. The index leaves out the defects' absorption, below the Tauc gap or under 0.25 eV in r²SCAN. From that cut up to the foot of the range of Tauc's fit, or to 0.2 eV above the cut if that is higher, ε₂ is capped by a curve of Tauc's form, (1 − cut/E)², which is scaled to meet the spectrum there, so that ε₂ falls to zero with no step. That shape is a choice. The cut, and the share of ε₂ that the cap keeps, are the whole glass's. A nearly gapless cell's index can be a fifth from the others'. In plain r²SCAN this cell's gap is 0.60 eV at Γ, but 0.41 eV on the spectrum's mesh, so a gap at Γ overstates its band gap.", "check_against_measurements": {"summary": "Against measurements on chalcogenide films and glasses, this method's mean error, and its root-mean-square error in a change, were: density 3% low and 4% (32 cases, and 1 with no value); Young's modulus 14% low and 20% (32 cases); index 7% high and 11% (18 cases); dielectric constant κ 4% high and 24% (8 cases, and 2 with no value); Tauc gap 22% low and 29% (27 cases). Over amorphous materials of all sorts, they were 1% high and 2% for 50 bond lengths, and 1% high and 13% for 53 coordination numbers. Between like materials the Tauc gap did no better than predicting no change. There were too few cases to judge dielectric constant κ. No formation energy or thermal conductivity was compared. The check didn't have the cap on the spectrum, or our DFT code's relaxation, spectra and levels, so the errors with those are untested.", "properties": {"density": {"bar": "met", "least_change_taken_as_resolved": "10%"}, "Young's modulus": {"bar": "missed, with an error in a change of 20%, against a bar of 13% and 44% for predicting no change", "least_change_taken_as_resolved": "22%"}, "refractive index": {"bar": "missed, with an error in a change of 11%, against a bar of 3.5% and 22% for predicting no change", "least_change_taken_as_resolved": "13%"}, "mean bond length": {"bar": "missed, with an error in a change of 2.7% among films, against a bar of 2% and 22% for predicting no change", "least_change_taken_as_resolved": "4%"}, "mean coordination number": {"bar": "missed, with an error in a change of 13% (15% among films), against a bar of 10% and 69% for predicting no change", "least_change_taken_as_resolved": "17%"}}, "failed": {"Tauc gap, between like materials": "an error in a change of 29%, against a bar of 9% and 24% for predicting no change"}}, "atoms_in_the_cell": {"Sb": 32, "Te": 68}, "density_g_per_cm3": 5.932, "youngs_modulus_gpa": null, "mean_coordination": 2.62, "mean_bond_length_angstrom": 2.902, "formation_energy_ev_per_atom": 0.014, "refractive_index": 5.291, "tauc_gap_ev": 0.64, "bulk_modulus_gpa": null, "shear_modulus_gpa": null, "hse06_gap_between_levels_at_gamma_ev": 0.832, "failures": [], "structure_from_the_learned_potential": {"cubic_cell_side_angstrom": 15.089, "positions_angstrom": {"Sb": [[11.058, 1.233, 10.898], [2.358, 0.804, 6.763], [7.661, 5.247, 2.111], [9.503, 8.948, 3.39], [0.604, 4.138, 0.97], [14.59, 3.103, 12.086], [11.753, 5.571, 1.853], [0.814, 14.299, 11.051], [10.142, 10.094, 11.057], [8.417, 1.166, 5.593], [12.308, 10.955, 7.188], [13.279, 6.919, 6.26], [11.09, 13.189, 12.948], [1.502, 9.43, 7.62], [1.378, 13.401, 3.825], [0.324, 9.547, 3.578], [1.557, 10.054, 14.449], [8.464, 4.722, 10.217], [11.804, 3.827, 8.071], [14.595, 3.021, 5.044], [4.715, 13.874, 9.564], [13.934, 7.211, 13.6], [5.237, 8.046, 7.875], [13.062, 10.385, 11.172], [8.391, 12.718, 4.12], [9.48, 7.933, 14.476], [0.464, 14.485, 15.009], [4.17, 6.871, 0.601], [6.757, 11.962, 12.635], [3.718, 8.077, 11.62], [5.363, 0.725, 2.817], [7.373, 5.09, 6.561]], "Te": [[6.97, 10.209, 10.41], [8.871, 13.334, 8.821], [0.827, 7.414, 0.544], [7.145, 2.891, 11.908], [6.667, 7.829, 1.742], [9.402, 5.107, 14.909], [7.656, 14.25, 11.166], [9.134, 11.199, 13.969], [2.077, 0.548, 1.981], [0.968, 9.284, 11.756], [10.557, 12.305, 2.136], [5.906, 5.019, 8.999], [3.473, 0.259, 11.844], [11.138, 14.575, 0.3], [14.626, 4.735, 7.624], [12.446, 13.636, 3.824], [9.049, 2.507, 8.461], [1.62, 2.321, 13.825], [12.03, 9.497, 4.588], [6.267, 2.978, 5.075], [12.907, 0.595, 13.0], [9.111, 1.782, 13.571], [3.962, 14.076, 5.323], [6.692, 7.482, 12.186], [10.743, 6.487, 7.729], [7.876, 10.013, 5.457], [5.001, 1.417, 8.359], [10.668, 7.458, 11.92], [0.128, 11.38, 5.731], [3.493, 2.724, 10.33], [8.227, 0.421, 2.805], [11.663, 4.0, 10.957], [13.838, 8.637, 8.486], [7.085, 15.075, 14.417], [14.505, 12.461, 1.801], [12.882, 0.875, 8.633], [5.719, 5.368, 13.807], [5.16, 10.396, 4.135], [5.356, 2.313, 0.408], [6.82, 11.602, 1.644], [5.351, 6.702, 5.419], [1.989, 13.132, 8.773], [2.924, 5.455, 12.746], [10.626, 13.554, 6.016], [4.188, 10.786, 10.326], [2.677, 10.828, 2.536], [9.575, 6.158, 4.087], [14.291, 5.595, 3.384], [10.85, 2.798, 5.017], [6.733, 13.748, 6.951], [4.327, 9.559, 14.149], [2.277, 12.887, 13.459], [4.287, 10.592, 6.827], [14.771, 15.043, 5.678], [4.895, 13.496, 1.124], [1.368, 7.619, 5.429], [9.977, 9.644, 8.219], [11.432, 2.54, 2.316], [0.283, 5.821, 11.393], [2.793, 6.973, 8.825], [13.097, 11.446, 13.792], [13.147, 12.763, 9.721], [3.732, 4.272, 1.959], [2.337, 3.124, 5.075], [11.925, 8.39, 0.854], [14.336, 1.763, 2.163], [0.372, 1.813, 9.496], [13.125, 4.557, 14.504]]}}, "structure_relaxed_by_dft": {"cubic_cell_side_angstrom": 15.211, "positions_angstrom": {"Sb": [[10.839, 1.261, 11.264], [2.288, 0.804, 6.824], [7.93, 5.395, 2.031], [9.79, 9.161, 3.176], [0.43, 4.139, 1.089], [14.661, 3.163, 12.266], [11.914, 5.813, 1.83], [0.759, 14.465, 11.029], [10.515, 10.144, 10.916], [8.681, 1.247, 5.686], [12.539, 10.937, 7.039], [13.318, 6.83, 6.378], [10.835, 12.968, 13.097], [1.566, 9.478, 7.681], [1.253, 13.705, 3.83], [0.314, 9.657, 3.675], [1.822, 10.113, 14.648], [8.264, 4.806, 10.55], [11.774, 3.734, 8.479], [14.645, 2.966, 5.07], [4.729, 14.081, 9.557], [14.333, 7.349, 13.571], [5.388, 8.058, 7.91], [13.355, 10.715, 10.926], [8.548, 12.725, 4.491], [9.566, 7.971, 14.342], [0.423, 14.523, 15.076], [4.408, 7.022, 0.992], [6.672, 12.083, 12.7], [3.797, 8.076, 11.758], [5.423, 0.8, 2.973], [7.511, 5.158, 6.7]], "Te": [[7.042, 10.235, 10.554], [8.963, 13.458, 8.86], [1.039, 7.451, 0.478], [6.904, 2.878, 12.108], [7.155, 8.041, 1.53], [9.613, 5.172, 14.921], [7.67, 14.307, 11.202], [8.877, 11.285, 14.318], [1.993, 0.558, 1.912], [1.127, 9.351, 11.968], [10.414, 12.238, 2.236], [5.868, 5.042, 9.011], [3.434, 0.196, 11.964], [11.193, 14.801, 0.003], [14.62, 4.599, 7.656], [12.484, 13.488, 3.681], [8.957, 2.64, 8.641], [1.564, 2.378, 13.927], [12.282, 9.377, 4.607], [6.627, 3.103, 5.031], [12.883, 0.636, 13.202], [8.923, 1.788, 13.76], [3.757, 14.089, 5.351], [6.856, 7.324, 12.466], [10.773, 6.656, 7.851], [8.029, 9.914, 5.324], [4.847, 1.549, 8.221], [11.032, 7.573, 11.869], [0.089, 11.516, 5.828], [3.356, 2.665, 10.323], [8.258, 0.311, 2.943], [11.464, 4.063, 11.332], [14.092, 8.504, 8.539], [6.951, 15.121, 14.564], [14.529, 12.509, 1.607], [12.817, 1.071, 8.992], [5.665, 5.447, 14.158], [5.025, 10.106, 4.003], [5.391, 2.385, 0.6], [6.535, 11.778, 2.112], [5.428, 6.716, 5.456], [1.98, 13.23, 8.833], [3.018, 5.515, 12.773], [10.896, 13.467, 6.143], [4.371, 11.043, 10.028], [2.654, 11.005, 2.606], [9.831, 6.301, 3.98], [14.404, 5.708, 3.34], [11.18, 2.873, 5.123], [6.909, 13.965, 7.011], [4.545, 9.554, 14.243], [2.377, 13.013, 13.62], [4.506, 10.718, 6.98], [14.722, 0.027, 5.701], [4.788, 13.723, 1.299], [1.558, 7.782, 5.437], [10.019, 9.411, 8.198], [11.48, 2.633, 2.385], [0.36, 5.801, 11.423], [2.87, 7.089, 8.828], [13.206, 11.564, 13.634], [13.372, 13.07, 9.453], [4.008, 4.447, 2.212], [2.296, 3.058, 5.087], [11.996, 8.54, 0.757], [14.227, 1.789, 2.135], [0.473, 1.875, 9.588], [13.363, 4.668, 14.586]]}}, "structure_as_vasp_had_left_it": {"cubic_cell_side_angstrom": 15.204, "positions_angstrom": {"Sb": [[10.848, 1.253, 11.175], [2.324, 0.779, 6.834], [7.903, 5.369, 2.032], [9.756, 9.141, 3.17], [0.498, 4.166, 1.059], [14.637, 3.167, 12.249], [11.899, 5.788, 1.839], [0.773, 14.454, 11.013], [10.518, 10.16, 10.949], [8.665, 1.235, 5.715], [12.566, 10.935, 7.019], [13.325, 6.879, 6.331], [10.825, 12.977, 13.09], [1.604, 9.501, 7.64], [1.296, 13.657, 3.796], [0.357, 9.591, 3.626], [1.801, 10.106, 14.65], [8.278, 4.816, 10.55], [11.801, 3.775, 8.438], [14.654, 2.961, 5.074], [4.768, 14.06, 9.563], [14.27, 7.327, 13.596], [5.373, 8.031, 7.908], [13.368, 10.733, 10.949], [8.522, 12.755, 4.462], [9.516, 7.967, 14.344], [0.397, 14.546, 15.079], [4.331, 6.995, 0.977], [6.637, 12.028, 12.706], [3.778, 8.081, 11.734], [5.387, 0.815, 2.975], [7.524, 5.139, 6.707]], "Te": [[7.045, 10.217, 10.549], [8.967, 13.44, 8.896], [1.038, 7.411, 0.495], [6.912, 2.891, 12.118], [7.121, 8.022, 1.538], [9.589, 5.161, 14.914], [7.621, 14.286, 11.22], [8.868, 11.291, 14.336], [2.021, 0.56, 1.907], [1.114, 9.341, 11.956], [10.426, 12.254, 2.267], [5.864, 5.046, 9.02], [3.44, 0.168, 11.99], [11.199, 14.835, 15.195], [14.608, 4.653, 7.677], [12.477, 13.535, 3.742], [8.951, 2.628, 8.649], [1.559, 2.395, 13.935], [12.275, 9.385, 4.574], [6.59, 3.104, 5.038], [12.898, 0.625, 13.148], [8.96, 1.772, 13.743], [3.841, 14.101, 5.326], [6.852, 7.324, 12.464], [10.753, 6.706, 7.815], [8.02, 9.898, 5.359], [4.872, 1.556, 8.228], [11.026, 7.573, 11.881], [0.129, 11.48, 5.77], [3.377, 2.642, 10.352], [8.24, 0.307, 2.958], [11.48, 4.064, 11.303], [14.056, 8.594, 8.503], [6.967, 15.13, 14.579], [14.503, 12.55, 1.662], [12.833, 1.098, 8.932], [5.646, 5.434, 14.145], [5.142, 10.064, 4.032], [5.381, 2.344, 0.538], [6.573, 11.771, 2.038], [5.431, 6.689, 5.449], [1.996, 13.199, 8.82], [2.996, 5.515, 12.75], [10.796, 13.569, 6.147], [4.367, 11.061, 10.049], [2.704, 10.927, 2.596], [9.806, 6.289, 3.985], [14.389, 5.691, 3.367], [11.148, 2.858, 5.133], [6.879, 13.945, 7.049], [4.522, 9.528, 14.242], [2.329, 12.988, 13.622], [4.504, 10.694, 6.916], [14.76, 15.193, 5.671], [4.777, 13.708, 1.311], [1.543, 7.724, 5.447], [10.034, 9.463, 8.206], [11.488, 2.614, 2.396], [0.325, 5.826, 11.42], [2.844, 7.069, 8.818], [13.192, 11.575, 13.67], [13.342, 13.079, 9.45], [3.857, 4.395, 2.133], [2.307, 3.071, 5.137], [11.973, 8.525, 0.768], [14.263, 1.806, 2.151], [0.523, 1.891, 9.579], [13.341, 4.652, 14.58]]}}, "notes_on_the_results": {"why_null": "Values of youngs_modulus_gpa, bulk_modulus_gpa and shear_modulus_gpa that aren't known to be sound are left out."}, "run_times": ["melt and quench on a learned NEP in LAMMPS, and an anneal on PET-MAD-S 1.6, 6 runs (100 atoms): 1,318 to 1,480 s each on 4 vCPUs (AMD EPYC).", "r²SCAN+rVV10 relaxation in our DFT code, 5 runs (100 atoms): 83 to 278 s each on 8 vCPUs (AMD EPYC).", "r²SCAN optical spectrum and HSE06 levels in our DFT code, 5 runs (100 atoms): 127 to 212 s each on 16 vCPUs (AMD EPYC, Intel Xeon)."]}